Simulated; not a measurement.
{"formula": "Ag2MnO2(PO4)", "space_group": "C2/m", "property": "magnetic moments under pressure", "method": {"name": "r²SCAN+U (U = 1.7 eV on Mn), from cells of slightly less and more volume with the shape and atoms relaxed, at 0 K", "program": "dft", "known_error": "In our tests of r²SCAN on three strongly magnetic metals, the net moment's fall with pressure was within 12% of the measured one in two of them, but three times too small in YFe₂, and in 29 crystals whose d ln m/d ln V was 1 or more, another meta-GGA found no magnetic order in half, and typically differed by a factor of two in the rest."}, "notes": ["The remaining notes are on the crystal's structure and ground state.", "r²SCAN+U can choose the wrong magnetic order, or give one to a crystal that really has none."], "caution": "Some of these results are doubtful; see the notes after them.", "structure": {"cell": {"a": 12.725, "b": 6.348, "c": 5.935, "beta": 88.51}, "sites": [["Ag", "8j", 0.1362, 0.237, 0.0927], ["Mn", "4i", 0.1061, 0, 0.5624], ["P", "4i", 0.3517, 0, 0.3625], ["O", "4i", 0.0219, 0, 0.2969], ["O", "4i", 0.1784, 0, 0.8215], ["O", "4i", 0.2308, 0, 0.338], ["O", "4i", 0.4039, 0, 0.126], ["O", "8j", 0.1137, 0.3041, 0.507]], "relaxed_in": "r²SCAN+U (U = 1.7 eV on Mn)", "starting_structure": "a calculated one from the Open Quantum Materials Database"}, "values": {"log_moment_slope_with_log_volume": 0.55, "hydrostatic_bulk_modulus_GPa": 68.9}, "ground_state": {"method": "r²SCAN+U", "program": "dft", "energy_above_hull_meV_per_atom": 90, "magnetic_order": "ferromagnetic", "kind_of_order_is_decided_in_this_method": false}, "notes_on_the_results": {"notes": ["With 2% less and more volume (steps of 0.02 in ln V), and the shape and atoms relaxed, in the same magnetic order, the pressure changes by +1.44 and −1.32 GPa, which is a bulk modulus of 68.9 GPa. Each 1% of volume changes a by 0.57%, b by 0.17% and c by 0.26%, and the angles too.", "The integral of the spin density's size, which is 0.43 μB per atom, changes by −1.03% when squeezed and by +1.17% when stretched, so d ln m/d ln V is 0.55. The net moment doesn't change.", "Its elastic constants didn't settle whether the structure is mechanically stable, and these results are for it with its symmetry kept.", "The remaining notes are on the crystal's structure and ground state.", "Started from a learned potential's guess instead, DFT relaxes the crystal into another form, with space group C2/m and 12.13 Å³ per atom, which is 6 meV per atom lower, and which the energy above the hull doesn't count.", "The crystal comes out as a metal with its U, which suits insulators: a U favours moments, and an order of charges or orbitals that would open a gap can be missed."]}, "run_times": {"this_property": ["r²SCAN+U relaxation in a fixed cell, 9 runs (20 atoms, 384 k-points, spin-polarised): from 66 s (3 steps) to 2.2 min (7 steps) on 16 vCPUs (AMD EPYC), summing to 15 min."]}}